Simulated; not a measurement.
{"formula": "CdZn4Se5", "space_group": "R3m", "property": "band gap", "method": {"name": "HSE06, without phonons or spin–orbit coupling, but for the values that name the coupling", "program": "dft", "known_error": "In our tests on 150 semiconductors to which it gave 1 to 4 eV, HSE06 missed the measured gap by 0.3 eV on average, and was up to about 1 eV too narrow in ionic ones."}, "notes": ["The change that spin–orbit coupling makes to the gap is from HSE06 made self-consistent with it.", "In our tests on 16 gaps under 4 eV, HSE06 with the coupling was 0.2 eV narrower than measured on average, and it can be 1 eV narrower in an ionic crystal."], "caution": "The crystal's structure or ground state is in some doubt; see the notes after the results.", "values": {"band_gap_eV": 1.91, "gap_type": "direct", "valence_top_at": "Γ", "conduction_bottom_at": "Γ", "least_direct_gap_eV": 1.91, "band_gap_with_spin_orbit_eV": 1.76, "least_direct_gap_with_spin_orbit_eV": 1.76}, "measured": ["Measured on Cd0.2Zn0.8Se (alloy, zincblende, F-43m): band gap 2.37 eV (film, 300 K, spectroscopic ellipsometry)."], "structure": {"cell": {"a": 4.061, "c": 50.14}, "sites": [["Cd", "3a", 0, 0, 0], ["Zn", "3a", 0, 0, 0.1979], ["Zn", "3a", 0, 0, 0.4018], ["Zn", "3a", 0, 0, 0.5958], ["Zn", "3a", 0, 0, 0.7998], ["Se", "3a", 0, 0, 0.0526], ["Se", "3a", 0, 0, 0.2468], ["Se", "3a", 0, 0, 0.4507], ["Se", "3a", 0, 0, 0.6445], ["Se", "3a", 0, 0, 0.8487]], "relaxed_in": "r²SCAN", "starting_structure": "a calculated one from the Alexandria database"}, "ground_state": {"method": "r²SCAN", "program": "dft", "energy_above_hull_meV_per_atom": 17, "band_gap_eV": 1.4, "magnetic_order": "none"}, "notes_on_the_results": {"notes": ["The remaining notes are on the crystal's structure and ground state.", "Another structure of this formula, one from the Materials Project in space group I-4m2, lies 8 meV per atom below the crystal."]}, "run_times": {"this_property": ["HSE06 single point, 2 runs (10 atoms): 18 s (64 k-points) and 38 s (100 k-points) on 16 vCPUs (AMD EPYC).", "r²SCAN+SOC single point with band energies (10 atoms, 25 k-points, with a search for the band edges over many further k-points): 14 s on 16 vCPUs (AMD EPYC).", "HSE06+SOC single point (10 atoms, 64 k-points): 2.8 min on 16 vCPUs (AMD EPYC).", "Together these used 63 vCPU-minutes."]}}